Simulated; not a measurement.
{"formula": "C3H3AgN2", "space_group": "Pbca", "property": "effective masses", "method": {"name": "r²SCAN+rVV10 without spin–orbit coupling or phonons, as the bare bands' conductivity masses, averaged over each edge's carriers at 300 K", "program": "The DFT code and BoltzTraP2 26.3.1", "known_error": "We have no test on bands as narrow as its holes', whose masses depend strongly on the functional, and whose real carriers often hop as small polarons, while in our tests the electrons' masses of 12 semiconductors were 8% off HSE06's."}, "notes": ["A carrier's mass is the harmonic mean over directions.", "The distance to the next band is the least at one k-point, among the states within 0.1 eV of the edge.", "Values are capped at 50 mₑ. A heavier mass is only rough, and the interpolation's noise can make it far too light.", "The remaining notes are on the crystal's structure and ground state.", "The gap in r²SCAN+rVV10 is typically 20 to 30% too narrow, by our tests."], "caution": "The crystal's structure or ground state is in some doubt; see the notes after the results.", "structure": {"cell": {"a": 5.991, "b": 6.376, "c": 20.311}, "sites": [["Ag", "8c", 0.2185, 0.1746, 0.0036], ["C", "8c", 0.0218, 0.6239, 0.8076], ["C", "8c", 0.1435, 0.2213, 0.6551], ["C", "8c", 0.1894, 0.5762, 0.8527], ["N", "8c", 0.0771, 0.232, 0.5921], ["N", "8c", 0.1281, 0.6404, 0.9127], ["H", "8c", 0.0191, 0.5896, 0.7557], ["H", "8c", 0.1515, 0.0006, 0.8455], ["H", "8c", 0.1967, 0.7153, 0.1694]], "relaxed_in": "r²SCAN+rVV10", "starting_structure": "a measured one from the Crystallography Open Database"}, "values": {"electron_mass_mₑ": 1.3, "electron_masses_by_direction_mₑ": {"along a": 0.78, "along b": 1.0, "along c": 19}, "electron_density_of_states_mass_mₑ": 1.8, "effective_density_of_conduction_states_at_300_K_per_cm3": 6.2e+19, "conduction_bottom_at": "Γ", "distance_to_the_next_conduction_band_eV": 0.0, "hole_mass_mₑ": 4.3, "hole_masses_by_direction_mₑ": {"along a": 2.8, "along b": 3.0, "along c": "over 50"}, "hole_density_of_states_mass_mₑ": 6.6, "effective_density_of_valence_states_at_300_K_per_cm3": 4.3e+20, "valence_top_at": "Γ", "distance_to_the_next_valence_band_eV": 0.0}, "ground_state": {"method": "r²SCAN+rVV10", "program": "dft", "energy_above_hull_meV_per_atom": 303, "magnetic_order": "none"}, "notes_on_the_results": {"notes": ["Holes, whose edge lies at Γ: 2.84 mₑ along a, 3.00 along b and 72 along c, with a harmonic mean of 4.29. Their density-of-states mass, with all bands and valleys, is 6.63 mₑ. At the edge's own wavevector, the next band lies 0.02 eV lower. Among the states within 0.1 eV of the edge, that vertical distance falls to zero.", "The remaining notes are on the crystal's structure and ground state.", "Its volume ends 7% smaller and its cell's a ends 7% shorter than in the measured structure from which it began. The calculation leaves out thermal and zero-point expansion."]}, "run_times": {"this_property": ["r²SCAN+rVV10 single point with band energies, 6 runs (72 atoms, 12 k-points): from 10 s (bands at 1 k-point) to 98 s (bands at 320 k-points) on 16 vCPUs (AMD EPYC), summing to 5.3 min.", "BoltzTraP2, band interpolation and Boltzmann transport (72 atoms, 7 bands, 333 irreducible k-points): 3 s on 4 vCPUs (AMD EPYC).", "Together these used 85 vCPU-minutes."]}}